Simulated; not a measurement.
{"formula": "RbAg2AsS4", "space_group": "I-42m", "property": "orbital make-up of the electronic states", "method": {"name": "r²SCAN+rVV10, with Löwdin's projections of the states", "program": "our DFT code", "known_error": "In our tests on 61 crystals, our DFT code and VASP agreed within 0.05 eV on a centre and 1 point on a share nine times in ten, but another choice of orbitals often changes a share by 10 to 60% of itself, and typically moves a centre by 0.1 eV, or by 0.3 for an early metal's d and 0.7 for a metal's p."}, "notes": ["Our DFT code projects the states on free atoms' orbitals, made orthogonal by Löwdin's method, and our own script averages over energy, so counts and shares are approximate.", "A shell's centre is the mean energy of the middle 80% of its filled states, over all its element's atoms, and its marks are the means around their 10% and 90% points. Its count includes its share of the bonds, so a formally empty shell has one too.", "Energies are from the valence-band top, and states are counted down to −12 eV, or −17 for Rb 4p, As 4s, As 4p and S 3p. A shell may have gaps between its marks, so its centre is a mean and needn't be a level. Weight in a distant band can pull a mark far out, and the centre too.", "The shares of the highest filled and the lowest empty state are means over any states that are degenerate with them. Those within 0.3 eV can differ, since a flatter band nearby can outweigh that state.", "These states are calculated without spin–orbit coupling, which would split Rb 4p.", "The remaining notes are on the crystal's structure and ground state.", "r²SCAN+rVV10 puts Cu's and Ag's filled d levels too high, so such a compound's gap is typically 0.6 to 1.1 eV too narrow, and can close."], "caution": "Some of these results are doubtful; see the notes after them.", "values": {"filled_shells": {"Rb 4p": {"electrons_per_atom": 6.0, "centre_eV": -10.58, "lower_mark_eV": -10.7, "upper_mark_eV": -10.2}, "Ag 4d": {"electrons_per_atom": 9.8, "centre_eV": -3.57, "lower_mark_eV": -4.7, "upper_mark_eV": -2.0}, "As 4s": {"electrons_per_atom": 1.4, "centre_eV": -13.77, "lower_mark_eV": -16.3, "upper_mark_eV": -9.0}, "As 4p": {"electrons_per_atom": 2.7, "centre_eV": null, "lower_mark_eV": null, "upper_mark_eV": -3.8}, "S 3p": {"electrons_per_atom": 4.7, "centre_eV": -3.23, "lower_mark_eV": -6.3, "upper_mark_eV": -1.1}}, "shares_within_0.3_eV_of_the_valence_band_top_percent": {"S 3p": 68, "Ag 4d": 28, "As 4p": 1, "the rest": 3}, "shares_within_0.3_eV_of_the_conduction_band_bottom_percent": {"S 3p": 28, "As 4s": 12, "the rest": 59}, "shares_of_the_highest_filled_state_percent": {"S 3p": 70, "Ag 4d": 28, "the rest": 2}, "shares_of_the_lowest_empty_state_percent": {"S 3p": 19, "As 4s": 11, "the rest": 70}}, "structure": {"cell": {"a": 6.754, "c": 8.339}, "sites": [["Rb", "2a", 0, 0, 0], ["Ag", "4d", 0, 0.5, 0.25], ["As", "2b", 0, 0, 0.5], ["S", "8i", 0.1877, 0.1877, 0.3512]], "relaxed_in": "r²SCAN+rVV10", "starting_structure": "a calculated one from the Open Quantum Materials Database"}, "ground_state": {"method": "r²SCAN+rVV10", "program": "our DFT code", "energy_above_hull_meV_per_atom": 0, "magnetic_order": "none"}, "notes_on_the_results": {"notes": ["Part of As 4p lies far down, among the s bands, which pull its lower mark down to −13.5 eV, and can pull its centre too, which comes out at −7.72 eV, so neither is given as a value.", "The highest energy at which Rb 4p holds most of the states is −10.44 eV, and the next band begins 0.50 eV above that.", "The rest of the states lies in shells that aren't named, such as most elements' outer s, or in no orbital, as between the atoms. At the conduction-band bottom it is so large that the named shells are a poor description. Most metals' empty p shells aren't projected on, so their neighbours' counts and shares take in part of that weight."]}, "run_times": {"this_property": ["Our DFT code, r²SCAN+rVV10 single point with density of states (8 atoms, 6×6×6 k-mesh, 12×12×12 k-mesh for the density of states): 18 s on 16 vCPUs (Intel Xeon)."]}}